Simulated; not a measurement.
{"formula": "BaAuScSe3", "space_group": "P2_1/m", "property": "band gap", "method": {"name": "HSE06, without phonons or spin–orbit coupling, but for the values that name the coupling", "program": "dft"}, "notes": ["The change that spin–orbit coupling makes to the gap is from HSE06 made self-consistent with it.", "In our tests on 16 gaps under 4 eV, HSE06 with the coupling was 0.2 eV narrower than measured on average, and it can be 1 eV narrower in an ionic crystal."], "values": {"band_gap_eV": 0.9, "gap_type": "direct", "valence_top_at": "Γ", "conduction_bottom_at": "Γ", "least_direct_gap_eV": 0.9, "band_gap_with_spin_orbit_eV": 0.85, "least_direct_gap_with_spin_orbit_eV": 0.85}, "structure": {"cell": {"a": 8.203, "b": 4.094, "c": 9.461, "beta": 107.13}, "sites": [["Ba", "2e", 0.2203, 0.25, 0.2613], ["Au", "2e", 0.099, 0.25, 0.5937], ["Sc", "2e", 0.6807, 0.25, 0.1575], ["Se", "2e", 0.1026, 0.25, 0.8697], ["Se", "2e", 0.5489, 0.25, 0.8597], ["Se", "2e", 0.7159, 0.25, 0.4528]], "relaxed_in": "r²SCAN+rVV10", "starting_structure": "a calculated one from the Alexandria database"}, "ground_state": {"method": "r²SCAN+rVV10", "program": "dft", "energy_above_hull_meV_per_atom": 45, "band_gap_eV": 0.38, "band_gap_with_spin_orbit_eV": 0.34, "magnetic_order": "none"}, "notes_on_the_results": {"notes": ["The coupling changes the ground state's gap, and its direct gaps on average, by so little that the bands are taken not to be inverted by it."], "on_the_method": {"known_error": "In our tests on 27 semiconductors to which it gave under 1 eV, HSE06 missed the measured gap by 0.2 eV on average."}}, "run_times": {"this_property": ["HSE06 single point with band energies, 3 runs (12 atoms): from 19 s (18 k-points, bands at 3 k-points) to 52 s (48 k-points, bands at 2 k-points) on 16 vCPUs (AMD EPYC), summing to 1.7 min.", "HSE06+SOC single point (12 atoms, 30 k-points): 3.0 min on 16 vCPUs (AMD EPYC).", "Together these used 74 vCPU-minutes."]}}